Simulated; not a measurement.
{"formula": "CrTa2O5N", "space_group": "Pmn2_1", "property": "orbital make-up of the electronic states", "method": {"name": "r²SCAN+U (U = 1 eV on Cr), with Löwdin's projections of the states", "program": "our DFT code", "known_error": "In our tests on eleven compounds of Cr to Ni, VASP's U, which acts on other orbitals than our DFT code's, gave the d states 1 to 9 points more of the valence edge, in one made the lowest empty state another band's, and moved the d states' centre up by up to 0.4 eV and the anion's p down by up to 0.6 in the five where those were compared, while another choice of orbitals often changes a share by 10 to 60% of itself."}, "notes": ["Our DFT code projects the states on free atoms' orbitals, made orthogonal by Löwdin's method, and our own script averages over energy, so counts and shares are approximate.", "A shell's centre is the mean energy of the middle 80% of its filled states, over all its element's atoms, and its marks are the means around their 10% and 90% points. Its count includes its share of the bonds, so a formally empty shell has one too.", "What a shell has below the lowest energy that is counted, as in the 2s bands of N, O and F, is left out, so its count can be short.", "Energies are from the valence-band top, and states are counted down to −12 eV. A shell may have gaps between its marks, so its centre is a mean and needn't be a level. Weight in a distant band can pull a mark far out, and the centre too.", "The U lowers the filled states of the shell that it acts on and raises the empty ones, so these figures depend on its size.", "The shares of the highest filled and the lowest empty state are means over any states that are degenerate with them. Those within 0.3 eV can differ, since a flatter band nearby can outweigh that state.", "The rest of the states lies in shells that aren't named, such as most elements' outer s, or in no orbital, as between the atoms. Most metals' empty p shells aren't projected on, so their neighbours' counts and shares take in part of that weight.", "These states are calculated without spin–orbit coupling, which would split Ta 5d.", "The remaining notes are on the crystal's structure and ground state.", "In our tests on oxides, the gap in r²SCAN with a U missed measured ones by 0.5 eV on average, and was about as often too wide as too narrow.", "r²SCAN+U can choose the wrong magnetic order, or give one to a crystal that really has none."], "values": {"filled_shells": {"Cr 3d": {"electrons_per_atom": 4.1, "centre_eV": -2.29, "lower_mark_eV": -5.3, "upper_mark_eV": -0.4}, "Ta 5d": {"electrons_per_atom": 2.3, "centre_eV": -4.42, "lower_mark_eV": -6.1, "upper_mark_eV": -1.6}, "O 2p": {"electrons_per_atom": 4.9, "centre_eV": -3.63, "lower_mark_eV": -5.8, "upper_mark_eV": -1.4}, "N 2p": {"electrons_per_atom": 4.1, "centre_eV": -2.27, "lower_mark_eV": -5.0, "upper_mark_eV": -0.5}}, "shares_within_0.3_eV_of_the_valence_band_top_percent": {"Cr 3d": 34, "O 2p": 27, "N 2p": 27, "Ta 5d": 10, "the rest": 2}, "shares_within_0.3_eV_of_the_conduction_band_bottom_percent": {"Ta 5d": 48, "Cr 3d": 36, "O 2p": 7, "N 2p": 2, "the rest": 7}, "shares_of_the_highest_filled_state_percent": {"Cr 3d": 34, "N 2p": 29, "O 2p": 28, "Ta 5d": 7, "the rest": 3}, "shares_of_the_lowest_empty_state_percent": {"Ta 5d": 50, "Cr 3d": 41, "O 2p": 3, "N 2p": 1, "the rest": 5}}, "structure": {"cell": {"a": 9.17, "b": 4.692, "c": 4.696}, "sites": [["Cr", "2a", 0, 0.2483, 0], ["Ta", "4b", 0.1621, 0.7438, 0.4799], ["O", "2a", 0, 0.943, 0.694], ["O", "4b", 0.1678, 0.0529, 0.1956], ["O", "4b", 0.1686, 0.4458, 0.8037], ["N", "2a", 0, 0.5497, 0.3017]], "relaxed_in": "r²SCAN+U (U = 1 eV on Cr)", "starting_structure": "a calculated one from the Alexandria database"}, "ground_state": {"method": "r²SCAN+U", "program": "our DFT code", "energy_above_hull_meV_per_atom": 41, "magnetic_order": "antiferromagnetic"}, "run_times": {"this_property": ["Our DFT code, r²SCAN+U single point with density of states (36 atoms, 54 k-points, 432-point k-mesh for the density of states, spin-polarised): 12 min on 16 vCPUs (AMD EPYC)."]}}